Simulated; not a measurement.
{"formula": "Cs2NbI2Cl4", "space_group": "I4/mmm", "property": "relaxed structure and formation energy", "method": {"name": "r²SCAN+rVV10", "program": "dft"}, "notes": ["A learned potential took the relaxation's first steps, and DFT finished it. No distortion of lower symmetry was looked for, except any that an order of spins or orbitals brings, so the crystal may be unstable against one.", "The values with spin–orbit coupling rest on a further run, with no atom moved and the spins started along c. All the others leave it out.", "The hull is built from a list of measured and predicted phases of these elements, in the same method. Most of those were relaxed by a learned potential and then loosely by DFT, which in a few left the potential's cell as it was.", "In our tests the cohesive energies of 22 transition metals missed by 0.4 eV per atom on average, and a compound carries its elements' errors in proportion.", "The formation energy is relative to bcc Cs, bcc Nb, solid I₂ and Cl₂ molecules.", "Our list of phases has no other structure of this formula, so none was compared.", "Without a U, the gap in r²SCAN+rVV10 of a compound with moments on an open d shell can be several times too narrow.", "r²SCAN+rVV10 can choose the wrong magnetic order, or give one to a crystal that really has none."], "caution": "Some of these results are doubtful; see the notes after them.", "structure": {"cell": {"a": 7.764, "c": 10.249}, "sites": [["Cs", "4d", 0, 0.5, 0.25], ["Nb", "2a", 0, 0, 0], ["I", "4e", 0, 0, 0.2755], ["Cl", "8h", 0.2201, 0.2201, 0]], "relaxed_in": "r²SCAN+rVV10", "before_relaxation": {"source": "a calculated one from the Alexandria database", "space_group": "I4/mmm", "cell": {"a": 7.987, "c": 10.904}, "sites": [["Cs", "4d", 0, 0.5, 0.25], ["Nb", "2a", 0, 0, 0], ["I", "4e", 0, 0, 0.2612], ["Cl", "8h", 0.2154, 0.2154, 0]]}}, "values": {"formation_energy_eV_per_atom": -1.749, "energy_above_hull_meV_per_atom": 11, "cohesive_energy_eV_per_atom": 3.58, "band_gap_eV": 0.14, "gap_is_direct": false, "least_direct_gap_eV": 0.29, "density_g_per_cm3": 4.06, "volume_Å3_per_atom": 34.32, "magnetic_order": "ferromagnetic", "kind_of_order_is_decided_in_this_method": false, "net_moment_μB_per_formula_unit": 1.0, "formation_energy_with_spin_orbit_eV_per_atom": -1.745, "band_gap_with_spin_orbit_eV": 0.14, "dimensions_of_bonding": 3, "is_polar": false, "nearest_neighbours_Å": {"Nb–Cl": 2.42, "Nb–I": 2.82, "Cs–Cl": 3.77}, "neighbours": {"Cs": "8 Cl at 3.77 Å and 4 I at 3.89 Å [CsCl₈I₄ cuboctahedron]", "Nb": "4 Cl at 2.42 Å and 2 I at 2.82 Å [NbCl₄I₂ octahedron]", "I": "1 Nb at 2.82 Å and 4 Cs at 3.89 Å", "Cl": "1 Nb at 2.42 Å and 4 Cs at 3.77 Å"}, "lowest_mixture_of_other_formulas": [{"formula": "Cs2NbCl6", "space_group": "I4/mmm", "share_of_atoms": 0.667, "formation_energy_eV_per_atom": -2.057, "structure_is_by_analogy": true}, {"formula": "Cs2NbI6", "space_group": "I4/mmm", "share_of_atoms": 0.333, "formation_energy_eV_per_atom": -1.168, "structure_is_from": "Alexandria"}], "energy_above_that_mixture_meV_per_atom": 11}, "notes_on_the_results": {"notes": ["The magnetic order is undecided, since the lowest states are too close to rank with confidence.", "A distortion to a lower symmetry shifts atoms by up to 0.02 Å, which is averaged out in the structure that is given.", "The band gap is indirect, from the zone-boundary point k = (0, 0, 1) to Γ. Both edges of the gap belong to the majority spin. The least direct gap within one spin lies at the zone-boundary point k = (0, 0, 1). Here k is in the reciprocal axes of the conventional cell.", "Spin–orbit coupling changes the gap by at most a third, and on average narrows the direct gaps by under a third of the least one, so the bands are taken not to be inverted by it."], "on_the_method": {"known_error": "On compounds with a large volume per atom in our tests, it missed measured formation enthalpies by 0.06 eV per atom and volumes by 1.7% on average. Its competing phases and elements may have used any of our builds. Put on one zero, their energies agreed within 0.13 meV per atom in nine of ten, but about one magnetic run in fifty ended in another state."}}, "run_times": {"relaxation_and_ground_state": ["The learned potential PET-MAD, first guess at the structure, which DFT may not use (9 atoms): 16 s on 4 vCPUs (AMD EPYC).", "r²SCAN+rVV10 single point, 8 runs (9 atoms): from 5 s (75 k-points, light settings) to 17 s (4×4×4 k-mesh, spin-polarised, light settings) on 4 vCPUs, summing to 87 s.", "r²SCAN+rVV10 single point, 6 runs (spin-polarised): from 7 s (18 atoms, 32 k-points, light settings) to 28 s (18 atoms, 72 k-points) on 16 vCPUs, summing to 78 s.", "r²SCAN+rVV10 relaxation, 4 runs (spin-polarised): from 9 s (9 atoms, 4×4×4 k-mesh, 7 steps) to 23 s (18 atoms, 32 k-points, 6 steps) on 16 vCPUs, summing to 59 s.", "r²SCAN+rVV10 single point (18 atoms, 32 k-points, spin-polarised, light settings): 19 s on 4 vCPUs (AMD EPYC).", "r²SCAN+rVV10 single point with band energies, 3 runs (9 atoms, 5×5×5 k-mesh, spin-polarised): from 12 s (bands at 17 k-points) to 19 s (bands at 93 k-points) on 16 vCPUs (Intel Xeon), summing to 45 s.", "r²SCAN+rVV10 single point with band energies (9 atoms, 48 k-points, bands at 12 k-points, spin-polarised): 18 s on 4 vCPUs (Intel Xeon).", "r²SCAN+rVV10+SOC single point with band energies, 2 runs (9 atoms, 48 k-points): 20 s (bands at 12 k-points) and 23 s (with a search for the band edges over many further k-points) on 16 vCPUs (Intel Xeon).", "Together these used 69 vCPU-minutes."]}}